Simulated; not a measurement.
{"formula": "Ag3PS4", "space_group": "Pmn2_1", "property": "vacancy", "of": {"defect": "S vacancy", "site": ["S", "2a", 0, 0.8084, 0.1543], "charge": 0}, "method": {"name": "r²SCAN supercell, relaxed in a fixed cell", "program": "dft", "known_error": "In 25 pure metals the vacancy's energy was 0.3 eV from the measured one on average and up to 1.1 eV off, and five vacancies other than O's in compounds with a gap were 0.2 to 1.1 eV too low; no alloy or metallic compound was checked, and of magnetic compounds only two oxides, whose O vacancies were 0.3 and 0.9 eV too high."}, "notes": ["It is in a supercell of 64 atoms that repeats every 12.2 Å.", "In the compound the chemical potential of S is at most its element's, and wherever it is lower, the vacancy costs less by as much.", "Only the neutral defect was calculated, though in a crystal with a gap a charged one may cost less.", "An element's sites are numbered in the order in which the structure lists them.", "The remaining notes are on the crystal's structure and ground state.", "r²SCAN puts Cu's and Ag's filled d levels too high, so such a compound's gap is typically 0.6 to 1.1 eV too narrow, and can close."], "values": {"formation_energy_with_its_atom_put_in_its_element_eV": 1.28, "the_same_with_no_atom_moved_eV": 1.89, "element_as": "orthorhombic S₈ (space group Fddd)", "change_of_net_moment_muB": 0.0}, "structure": {"cell": {"a": 7.638, "b": 6.907, "c": 6.51}, "sites": [["Ag", "2a", 0, 0.1479, 0], ["Ag", "4b", 0.2234, 0.2996, 0.4452], ["P", "2a", 0, 0.8054, 0.4688], ["S", "2a", 0, 0.0763, 0.6011], ["S", "2a", 0, 0.8084, 0.1543], ["S", "4b", 0.2202, 0.6568, 0.567]], "relaxed_in": "r²SCAN", "starting_structure": "a measured one from the Crystallography Open Database"}, "ground_state": {"method": "r²SCAN", "program": "dft", "energy_above_hull_meV_per_atom": 0, "magnetic_order": "none"}, "notes_on_the_results": {"notes": ["Of the sites that DFT relaxed, the cheapest is S2.", "Relaxing moves the nearest atom, P, by 0.32 Å inwards. The distances that shorten by 0.4 Å or more, to under 3.6 Å, are 1 Ag–P from 3.86 to 2.56 Å and 2 Ag–Ag from 3.76 to 3.14 Å. One further Ag atom moves by 1.3 Å.", "The crystal's gap in r²SCAN is 1.52 eV, and the vacancy leaves no level deep in it, and no free electrons or holes. Its filled levels lie in the valence band or near it, so any electrons that it frees have gone there.", "A learned potential (PET-OMat) gave DFT its first guesses. It also pushed the atoms around this vacancy to look for other minima, and the lowest that it reached in that way led DFT to the form that counts. Such a search can miss a still lower one. Also relaxed: S2 from its first guess, 0.18 eV higher (its largest move is Ag's 0.37 Å); S3 from a pushed guess, 0.19 eV higher (its largest move is Ag's 1.78 Å and its tightest new contact is Ag–P at 2.44 Å); S1 from a pushed guess, 0.19 eV higher (its largest move is Ag's 1.17 Å and its tightest new contact is Ag–P at 2.56 Å); S1 from its first guess, 0.31 eV higher; S3 from its first guess, 0.40 eV higher."]}, "run_times": {"this_property": ["The learned potential PET-OMat, relaxations of a supercell with a vacancy (63 atoms, 3 defect positions): 75 s on 16 vCPUs (Intel Xeon).", "r²SCAN relaxation in a fixed cell, 10 runs (4 k-points): from 2.1 min (63 atoms, 7 steps) to 8.5 min (63 atoms, 13 steps) on 16 vCPUs, summing to 37 min.", "r²SCAN single point, 21 runs: from 16 s (63 atoms, 4 k-points) to 3.9 min (63 atoms, 4 k-points, spin-polarised) on 16 vCPUs, summing to 31 min.", "r²SCAN single point, 4 runs: from 11 s (16 atoms, 16 k-points) to 95 s (63 atoms, 4 k-points) on 4 vCPUs (Intel Xeon), summing to 3.8 min.", "Together these used 19 vCPU-hours.", "Its runs, timed or not, include those on the perfect crystal, but not any shared ones behind its element's energy."]}}